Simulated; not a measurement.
{"formula": "Ba2MgRh", "space_group": "R3m", "property": "orbital make-up of the electronic states", "method": {"name": "r²SCAN+rVV10, with Löwdin's projections of the states", "program": "our DFT code", "known_error": "In our tests on 61 crystals, our DFT code and VASP agreed within 0.05 eV on a centre and 1 point on a share nine times in ten, but another choice of orbitals often changes a share by 10 to 60% of itself, and typically moves a centre by 0.1 eV, or by 0.3 for an early metal's d and 0.7 for a metal's p."}, "notes": ["Our DFT code projects the states on free atoms' orbitals, made orthogonal by Löwdin's method, and our own script averages over energy, so counts and shares are approximate.", "The remaining notes are on the crystal's structure and ground state.", "r²SCAN+rVV10 can give a metal moments that are too large, or that the real one lacks, and can choose the wrong order."], "caution": "Some of these results are doubtful; see the notes after them.", "structure": {"cell": {"a": 4.582, "c": 25.166}, "sites": [["Ba", "3a", 0, 0, 0], ["Ba", "3a", 0, 0, 0.1723], ["Mg", "3a", 0, 0, 0.4196], ["Rh", "3a", 0, 0, 0.7534]], "relaxed_in": "r²SCAN+rVV10", "starting_structure": "a calculated one from the Alexandria database"}, "values": {"filled_shells": null, "shares_at_the_fermi_level_percent": null}, "ground_state": {"method": "r²SCAN+rVV10", "program": "our DFT code", "energy_above_hull_meV_per_atom": 88, "magnetic_order": "ferromagnetic", "kind_of_order_is_decided_in_this_method": false}, "notes_on_the_results": {"notes": ["A run for this analysis departs from the ground state's: a moment differs by 0.64 μB. So one of the two isn't converged, or they are in different states. For that reason its figures, which follow, don't count as the crystal's values. Filled states per atom, of the shells that this analysis covers, with their centre, and in brackets their mean energies around the 10% and the 90% mark: Ba 5p, 6.0 electrons at −14.22 eV (−14.37 to −14.09); Rh 4d, 9.1 electrons at −1.75 eV (−2.35 to −1.29). Energies are from the Fermi level, and states are counted down to −12 eV, or −17 for Ba 5p. A shell may have gaps between its marks, and a little weight in a distant band can pull either one far out.", "A run for this analysis departs from the ground state's: a moment differs by 0.64 μB. So one of the two isn't converged, or they are in different states. For that reason its figures, which follow, don't count as the crystal's values. States at the Fermi level, per eV and per atom of each element: Ba 5d 0.721 and Rh 4d 0.345. So the states there are 54% Ba 5d, 13% Rh 4d and 33% in other orbitals. The d shell of Ba is wide enough to take in part of its neighbours' states, so its share can be too high. All the states, of both spins, per eV and atom: 0.664 at the Fermi level. Below it they average 0.743 over 0.3 eV and 0.612 over 1.5 eV, and above it 0.745 and 1.139. Averaged over about 0.1 eV, the curve that gives those means has 1.212 at its own Fermi level, so the figures at the Fermi level depend much on how the states are smeared and sampled. Within 1.5 eV of the Fermi level, and averaged over about 0.1 eV, that density is highest (3.15) at the lower end of that range. It is lowest (0.12) at −0.45 eV.", "The remaining notes are on the crystal's structure and ground state.", "The magnetic order is undecided, since no order with opposed spins was tried."]}, "run_times": {"this_property": ["Our DFT code, r²SCAN+rVV10 single point with density of states, 8 runs (4 atoms, 17×17×17 k-mesh for the density of states, spin-polarised): from 1.8 min (9×9×9 k-mesh) to 4.5 min (14×14×14 k-mesh) on 16 vCPUs (AMD EPYC), summing to 23 min.", "Of these, the runs added for the analysis of the shells (methods run: r²SCAN+rVV10) used 3.2 vCPU-hours.", "Of these, the runs added for the analysis of the Fermi level (methods run: r²SCAN+rVV10) used 2.9 vCPU-hours.", "A calculation may also rest on runs that weren't added for it."]}}